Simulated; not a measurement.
{"series": "Wet etching by water, with 3 further water molecules: Si(OH)₃ bound to a precursor's leftover group", "what_changes": "the group that leaves", "about": "These values are gathered from the members' own records, and the series may have further members that aren't given here. A pair of members is compared in the methods that have both. The methods disagree on it if two put it in opposite orders, each by more than any stated margin, and it's otherwise too close to tell if one is within that margin. Signs are counted likewise. A percentage is null where the mean size is within the margin. Agreement between methods doesn't show that they're right.", "quantities": [{"quantity": "the free-energy barrier at 25 °C, in kJ/mol, as the largest rise from the separate reactants, their complex or an intermediate", "methods_and_checks": ["Each cluster is a free molecule, whose name gives the bond that breaks after a dash, or as atoms 1 and 2 of its SMILES, and one step's rate isn't a film's etch rate. The functionals' values are def2-TZVPD single points by PySCF 2.15.1, in SMD water unless another continuum is named, on B3LYP-D4's structures, which a learned potential proposed, and with B3LYP-D4's vibrations. Any CCSD(T) is Psi4 1.11's DLPNO, with MP2's correction to the basis limit and ωB97M-V's solvation. The separate reactants are the cluster alone, and the etchant with its waters, each at 1 mol/L but for water, which is pure. Every method's barrier is along the path whose top is the lowest found by ωB97M-V, though it may start from a minimum beside that path, and every method's highest free energy is on that same path, which needn't be the lowest by the other methods. These calculations missed their check against measurements. ωB97M-V's barriers are 13 kJ/mol (17%) off on average for molecules in water, and order 49 of 53 clearly different pairs rightly, but its differences are about as far off as the measured ones are large. Against films' etch rates it's 27 kJ/mol (30%) off for Si, Ge and their compounds, and 44 (54%) too low for metals' oxides. It orders only 24 of 35 clear pairs of films rightly, and wrongly makes nitride faster than silica in dilute HF, and Ge slower than Si in H₂O₂."], "members": [{"member": "Si(OH)₃–OH", "note": "Associative.", "ωB97M-V": 93.1, "PBE0-D3(BJ)": 88.0, "r²SCAN-D4": 80.0, "LC-ωPBE-D3(BJ)": 92.5, "CCSD(T)": 101.2, "ωB97M-V in C-PCM": 98.7}, {"member": "Si(OH)₃–OCH₃", "note": "Associative.", "ωB97M-V": 88.8, "PBE0-D3(BJ)": 84.0, "r²SCAN-D4": 74.1, "LC-ωPBE-D3(BJ)": 87.2, "CCSD(T)": 96.4, "ωB97M-V in C-PCM": 97.8}, {"member": "Si(OH)₃–OC₂H₅", "note": "Associative.", "ωB97M-V": 94.0, "PBE0-D3(BJ)": 89.7, "r²SCAN-D4": 80.3, "LC-ωPBE-D3(BJ)": 93.7, "ωB97M-V in C-PCM": 102.5}, {"member": "Si(OH)₃–OC(O)CH₃", "note": "Associative. Its record lists a doubt.", "ωB97M-V": 46.6, "PBE0-D3(BJ)": 37.8, "r²SCAN-D4": 33.1, "LC-ωPBE-D3(BJ)": 43.5, "ωB97M-V in C-PCM": 53.6}], "agreement": {"margin": 4.0, "all methods": {"on_each_member's_sign": {"agree": 4, "disagree": 0}, "on_each_pair's_order": {"agree": 4, "disagree": 0, "too_close_to_tell": 2}}, "PBE0-D3(BJ) against ωB97M-V": {"on_each_member's_sign": {"agree": 4, "disagree": 0}, "on_each_pair's_order": {"agree": 4, "disagree": 0, "too_close_to_tell": 2}, "mean_difference": -5.75, "mean_absolute_difference_as_percent_of_the_mean_size": 7.1, "mean_absolute_difference_in_changes_between_members_as_percent_of_their_mean_size": 9.4}, "r²SCAN-D4 against ωB97M-V": {"on_each_member's_sign": {"agree": 4, "disagree": 0}, "on_each_pair's_order": {"agree": 5, "disagree": 0, "too_close_to_tell": 1}, "mean_difference": -13.8, "mean_absolute_difference_as_percent_of_the_mean_size": 17.1, "mean_absolute_difference_in_changes_between_members_as_percent_of_their_mean_size": 3.4}, "LC-ωPBE-D3(BJ) against ωB97M-V": {"on_each_member's_sign": {"agree": 4, "disagree": 0}, "on_each_pair's_order": {"agree": 5, "disagree": 0, "too_close_to_tell": 1}, "mean_difference": -1.4, "mean_absolute_difference_as_percent_of_the_mean_size": 1.7, "mean_absolute_difference_in_changes_between_members_as_percent_of_their_mean_size": 6.4}, "ωB97M-V in C-PCM against ωB97M-V": {"on_each_member's_sign": {"agree": 4, "disagree": 0}, "on_each_pair's_order": {"agree": 4, "disagree": 0, "too_close_to_tell": 2}, "mean_difference": 7.53, "mean_absolute_difference_as_percent_of_the_mean_size": 9.3, "mean_absolute_difference_in_changes_between_members_as_percent_of_their_mean_size": 8.0}, "CCSD(T) against ωB97M-V": {"on_each_member's_sign": {"agree": 2, "disagree": 0}, "on_each_pair's_order": {"agree": 1, "disagree": 0}, "mean_difference": 7.85, "mean_absolute_difference_as_percent_of_the_mean_size": 8.6, "mean_absolute_difference_in_changes_between_members_as_percent_of_their_mean_size": 11.6}}}, {"quantity": "the path's highest free energy above the separate reactants at 25 °C, in kJ/mol", "methods_and_checks": ["Each cluster is a free molecule, whose name gives the bond that breaks after a dash, or as atoms 1 and 2 of its SMILES, and one step's rate isn't a film's etch rate. The functionals' values are def2-TZVPD single points by PySCF 2.15.1, in SMD water unless another continuum is named, on B3LYP-D4's structures, which a learned potential proposed, and with B3LYP-D4's vibrations. Any CCSD(T) is Psi4 1.11's DLPNO, with MP2's correction to the basis limit and ωB97M-V's solvation. The separate reactants are the cluster alone, and the etchant with its waters, each at 1 mol/L but for water, which is pure. Every method's barrier is along the path whose top is the lowest found by ωB97M-V, though it may start from a minimum beside that path, and every method's highest free energy is on that same path, which needn't be the lowest by the other methods. These calculations missed their check against measurements. ωB97M-V's barriers are 13 kJ/mol (17%) off on average for molecules in water, and order 49 of 53 clearly different pairs rightly, but its differences are about as far off as the measured ones are large. Against films' etch rates it's 27 kJ/mol (30%) off for Si, Ge and their compounds, and 44 (54%) too low for metals' oxides. It orders only 24 of 35 clear pairs of films rightly, and wrongly makes nitride faster than silica in dilute HF, and Ge slower than Si in H₂O₂."], "members": [{"member": "Si(OH)₃–OH", "ωB97M-V": 93.1, "PBE0-D3(BJ)": 88.0, "r²SCAN-D4": 80.0, "LC-ωPBE-D3(BJ)": 92.5, "CCSD(T)": 101.2, "ωB97M-V in C-PCM": 98.7}, {"member": "Si(OH)₃–OCH₃", "ωB97M-V": 88.8, "PBE0-D3(BJ)": 84.0, "r²SCAN-D4": 74.1, "LC-ωPBE-D3(BJ)": 87.2, "CCSD(T)": 96.4, "ωB97M-V in C-PCM": 97.8}, {"member": "Si(OH)₃–OC₂H₅", "ωB97M-V": 94.0, "PBE0-D3(BJ)": 89.7, "r²SCAN-D4": 80.3, "LC-ωPBE-D3(BJ)": 93.7, "ωB97M-V in C-PCM": 102.5}, {"member": "Si(OH)₃–OC(O)CH₃", "ωB97M-V": 46.6, "PBE0-D3(BJ)": 37.8, "r²SCAN-D4": 33.1, "LC-ωPBE-D3(BJ)": 43.5, "ωB97M-V in C-PCM": 53.6}], "agreement": {"margin": 4.0, "all methods": {"on_each_member's_sign": {"agree": 4, "disagree": 0}, "on_each_pair's_order": {"agree": 4, "disagree": 0, "too_close_to_tell": 2}}, "PBE0-D3(BJ) against ωB97M-V": {"on_each_member's_sign": {"agree": 4, "disagree": 0}, "on_each_pair's_order": {"agree": 4, "disagree": 0, "too_close_to_tell": 2}, "mean_difference": -5.75, "mean_absolute_difference_as_percent_of_the_mean_size": 7.1, "mean_absolute_difference_in_changes_between_members_as_percent_of_their_mean_size": 9.4}, "r²SCAN-D4 against ωB97M-V": {"on_each_member's_sign": {"agree": 4, "disagree": 0}, "on_each_pair's_order": {"agree": 5, "disagree": 0, "too_close_to_tell": 1}, "mean_difference": -13.8, "mean_absolute_difference_as_percent_of_the_mean_size": 17.1, "mean_absolute_difference_in_changes_between_members_as_percent_of_their_mean_size": 3.4}, "LC-ωPBE-D3(BJ) against ωB97M-V": {"on_each_member's_sign": {"agree": 4, "disagree": 0}, "on_each_pair's_order": {"agree": 5, "disagree": 0, "too_close_to_tell": 1}, "mean_difference": -1.4, "mean_absolute_difference_as_percent_of_the_mean_size": 1.7, "mean_absolute_difference_in_changes_between_members_as_percent_of_their_mean_size": 6.4}, "ωB97M-V in C-PCM against ωB97M-V": {"on_each_member's_sign": {"agree": 4, "disagree": 0}, "on_each_pair's_order": {"agree": 4, "disagree": 0, "too_close_to_tell": 2}, "mean_difference": 7.53, "mean_absolute_difference_as_percent_of_the_mean_size": 9.3, "mean_absolute_difference_in_changes_between_members_as_percent_of_their_mean_size": 8.0}, "CCSD(T) against ωB97M-V": {"on_each_member's_sign": {"agree": 2, "disagree": 0}, "on_each_pair's_order": {"agree": 1, "disagree": 0}, "mean_difference": 7.85, "mean_absolute_difference_as_percent_of_the_mean_size": 8.6, "mean_absolute_difference_in_changes_between_members_as_percent_of_their_mean_size": 11.6}}}, {"quantity": "the free energy of the whole reaction with the neutral reagent, between separate molecules with no explicit water at 25 °C, in kJ/mol", "methods_and_checks": ["Each cluster is a free molecule, whose name gives the bond that breaks after a dash, or as atoms 1 and 2 of its SMILES, and one step's rate isn't a film's etch rate. The functionals' values are def2-TZVPD single points by PySCF 2.15.1, in SMD water unless another continuum is named, on B3LYP-D4's structures, which a learned potential proposed, and with B3LYP-D4's vibrations. Any CCSD(T) is Psi4 1.11's DLPNO, with MP2's correction to the basis limit and ωB97M-V's solvation. The separate reactants are the cluster alone, and the etchant with its waters, each at 1 mol/L but for water, which is pure.", "Against eight measured equilibria, ωB97M-V's net reactions are 28 kJ/mol (109%) too favourable for the four in which HF replaces a borate's OH, and 6 (47%) off on average for the rest."], "members": [{"member": "Si(OH)₃–OCH₃", "ωB97M-V": -9.3, "PBE0-D3(BJ)": -10.3, "r²SCAN-D4": -10.4, "LC-ωPBE-D3(BJ)": -9.3, "CCSD(T)": -8.4, "ωB97M-V in C-PCM": -9.3}, {"member": "Si(OH)₃–OC₂H₅", "ωB97M-V": -9.4, "PBE0-D3(BJ)": -10.3, "r²SCAN-D4": -10.3, "LC-ωPBE-D3(BJ)": -8.9, "CCSD(T)": -8.7, "ωB97M-V in C-PCM": -9.5}, {"member": "Si(OH)₃–OC(O)CH₃", "ωB97M-V": -23.3, "PBE0-D3(BJ)": -24.9, "r²SCAN-D4": -24.7, "LC-ωPBE-D3(BJ)": -24.1, "CCSD(T)": -22.6, "ωB97M-V in C-PCM": -23.3}], "agreement": {"margin": 4.0, "all methods": {"on_each_member's_sign": {"agree": 3, "disagree": 0}, "on_each_pair's_order": {"agree": 2, "disagree": 0, "too_close_to_tell": 1}}, "PBE0-D3(BJ) against ωB97M-V": {"on_each_member's_sign": {"agree": 3, "disagree": 0}, "on_each_pair's_order": {"agree": 2, "disagree": 0, "too_close_to_tell": 1}, "mean_difference": -1.17, "mean_absolute_difference_as_percent_of_the_mean_size": 8.3, "mean_absolute_difference_in_changes_between_members_as_percent_of_their_mean_size": 5.0}, "r²SCAN-D4 against ωB97M-V": {"on_each_member's_sign": {"agree": 3, "disagree": 0}, "on_each_pair's_order": {"agree": 2, "disagree": 0, "too_close_to_tell": 1}, "mean_difference": -1.13, "mean_absolute_difference_as_percent_of_the_mean_size": 8.1, "mean_absolute_difference_in_changes_between_members_as_percent_of_their_mean_size": 3.6}, "LC-ωPBE-D3(BJ) against ωB97M-V": {"on_each_member's_sign": {"agree": 3, "disagree": 0}, "on_each_pair's_order": {"agree": 2, "disagree": 0, "too_close_to_tell": 1}, "mean_difference": -0.1, "mean_absolute_difference_as_percent_of_the_mean_size": 3.1, "mean_absolute_difference_in_changes_between_members_as_percent_of_their_mean_size": 9.3}, "CCSD(T) against ωB97M-V": {"on_each_member's_sign": {"agree": 3, "disagree": 0}, "on_each_pair's_order": {"agree": 2, "disagree": 0, "too_close_to_tell": 1}, "mean_difference": 0.767, "mean_absolute_difference_as_percent_of_the_mean_size": 5.5, "mean_absolute_difference_in_changes_between_members_as_percent_of_their_mean_size": 1.4}, "ωB97M-V in C-PCM against ωB97M-V": {"on_each_member's_sign": {"agree": 3, "disagree": 0}, "on_each_pair's_order": {"agree": 2, "disagree": 0, "too_close_to_tell": 1}, "mean_difference": -0.0333, "mean_absolute_difference_as_percent_of_the_mean_size": 0.2, "mean_absolute_difference_in_changes_between_members_as_percent_of_their_mean_size": 0.7}}}]}